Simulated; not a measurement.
{"formula": "Ba2CuTaS6", "space_group": "P-3m1", "property": "electric field gradients and quadrupole couplings", "method": {"name": "r²SCAN", "program": "our DFT code", "known_error": "In our tests on 74 crystals, none a known magnet or with a U, 83 quadrupole couplings lay typically 10% from the measured ones, but small ones can be far off, and in four salts with nearly degenerate d orbitals Fe's Mössbauer splittings were mostly 1.6 to 3 times too large."}, "notes": ["The gradients are for atoms at rest. Vzz is the tensor's principal value of largest size. A coupling is the size of eQVzz/h, for the isotope's tabulated quadrupole moment Q (Stone, IAEA, INDC(NDS)-0833, 2021).", "Spin–orbit coupling is left out, which can move the gradients at and beside Ta. In our tests it moved some heavy elements' by next to nothing, and Bi's in Bi₂Se₃ by over half.", "The gradients are those of the magnetic state, whose order, uneven filling of the orbitals or slight distortion can give a site a gradient or an asymmetry that the structure's symmetry forbids. Where it makes a site's atoms differ, the largest is given. An NQR line leaves out the hyperfine field of that order, which would split it."], "caution": "Some of these results are doubtful; see the notes after them.", "structure": {"cell": {"a": 6.728, "c": 5.801}, "sites": [["Ba", "2d", "1/3", "2/3", 0.2291], ["Cu", "1a", 0, 0, 0], ["Ta", "1b", 0, 0, 0.5], ["S", "6i", 0.1673, 0.8327, 0.7537]], "relaxed_in": "r²SCAN", "starting_structure": "a calculated one from the Alexandria database"}, "values": {"sites": {"Ba": {"Vzz_1e21_V_per_m2": 4.87, "asymmetry": 0.01, "isotope": "137Ba", "quadrupole_coupling_size_MHz": 27.8, "highest_NQR_line_MHz": 13.9}, "Cu": {"Vzz_1e21_V_per_m2": 0.54, "asymmetry": 0.12, "Vzz_axis": "at 20° to its shortest bond (to S)", "isotope": "63Cu", "quadrupole_coupling_size_MHz": 2.86, "highest_NQR_line_MHz": 1.43}, "Ta": {"Vzz_1e21_V_per_m2": -7.53, "asymmetry": 0.04, "isotope": "181Ta", "quadrupole_coupling_size_MHz": 577, "highest_NQR_line_MHz": 124}, "S": {"Vzz_1e21_V_per_m2": 9.16, "asymmetry": 0.22, "isotope": "33S", "quadrupole_coupling_size_MHz": 15.4, "highest_NQR_line_MHz": 7.75}}}, "ground_state": {"method": "r²SCAN", "program": "our DFT code", "energy_above_hull_meV_per_atom": 85, "magnetic_order": "antiferromagnetic"}, "repeats": [{"of": "a calculation of field gradients", "report": ["Electric field gradients at Cu, by VASP in r²SCAN, for the crystal at rest. Vzz is the tensor's principal value of largest size, in 10²¹ V/m², and η its asymmetry. C_Q is the size of eQVzz/h, for ⁶³Cu, which has spin 3/2 and Q = −220 mb. Every atom is held where it was in our DFT code's calculation of the field gradients.", "Cu: Vzz = +0.46 towards a neighbouring S and η = 0.32, so ⁶³Cu has C_Q = 2.46 MHz and its NQR line at 1.25 MHz. A coarser mesh of k-points changes it by 9%.", "Vzz at other sites: Ba +4.72, Ta −7.55, S +8.93.", "Spin–orbit coupling is left out, which can move the gradients at and beside Ta.", "In our tests in r²SCAN, gradients of under 10²¹ V/m² differed between the two codes by 0.09 × 10²¹ or more at one site in ten.", "The number of sites follows from the structure, which the repeat holds, so it isn't checked."]}], "notes_on_the_results": {"notes": ["At Cu, a coarser mesh of k-points changes the gradient by 8%.", "By Löwdin's projections, Cu's d orbitals hold 9.49 electrons, and dxy + dx²−y² − (dxz + dyz)/2 − dz² is +0.02, with z along the axis of Vzz. These counts move charge from anions to cations, so they compare only between sites with like neighbours, and to about 0.03 electron. A positive imbalance makes Vzz more positive, but uneven p orbitals, which aren't counted, often outweigh it.", "At Ba, Ta and S, a coarser mesh of k-points may change the gradient by up to a quarter, or by 0.04 × 10²¹ V/m² where it is small.", "The remaining notes are on the crystal's structure and ground state.", "Only some starts reach its moments, and DFT often gives such a metal moments that the real one lacks, so this one's may not be real.", "Relaxing the crystal in its magnetic order failed or led to another order, so its structure is not its own minimum."]}, "run_times": {"this_property": ["Our DFT code, r²SCAN single point with electric field gradients, 2 runs (20 atoms, spin-polarised): 71 s (180 k-points) and 3.3 min (432 k-points) on 16 vCPUs (AMD EPYC).", "Our DFT code, r²SCAN single point (20 atoms, 180 k-points, spin-polarised): 56 s on 16 vCPUs (AMD EPYC).", "Together these used 86 vCPU-minutes."]}}